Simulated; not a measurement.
{"formula": "NaMgCrF6", "space_group": "P-31c", "property": "relaxed structure and formation energy", "method": {"name": "r²SCAN+U (U = 1 eV on Cr)", "program": "dft", "known_error": "On oxides and halides with a U in our tests, it missed measured formation enthalpies by 0.03 eV per atom and volumes by 1% on average. Its competing phases and elements may have used any of our builds. Put on one zero, their energies agreed within 0.13 meV per atom in nine of ten, but about one magnetic run in fifty ended in another state."}, "notes": ["A learned potential took the relaxation's first steps, and DFT finished it. No distortion of lower symmetry was looked for, except any that an order of spins or orbitals brings, so the crystal may be unstable against one.", "The hull is built from a list of measured and predicted phases of these elements, in the same method. Most of those were relaxed by a learned potential and then loosely by DFT, which in a few left the potential's cell as it was.", "The energies of the metals with a U, and of O₂, F₂ and Cl₂, each have a shift that is fitted to measured formation enthalpies.", "In our tests on fluorides of Cr and Co, the method favoured the metal's higher valence by about 0.2 eV per metal atom, which bears on the energy above the hull.", "The formation energy is relative to bcc Na, hcp Mg, Cr's fitted energy and F₂'s fitted energy.", "Our list of phases has no other structure of this formula, so none was compared.", "In our tests on five chlorides and bromides, the gap in r²SCAN with a U was up to 1.5 eV too narrow. We have tested no fluoride, whose gap may be several eV too narrow.", "r²SCAN+U can choose the wrong magnetic order, or give one to a crystal that really has none."], "caution": "Some of these results are doubtful; see the notes after them.", "structure": {"cell": {"a": 5.167, "c": 9.629}, "sites": [["Na", "2b", 0, 0, 0], ["Mg", "2c", "1/3", "2/3", 0.25], ["Cr", "2d", "2/3", "1/3", 0.25], ["F", "12i", 0.0106, 0.3668, 0.6422]], "relaxed_in": "r²SCAN+U (U = 1 eV on Cr)", "before_relaxation": {"source": "a calculated one from the Alexandria database", "space_group": "P-31c", "cell": {"a": 5.266, "c": 9.826}, "sites": [["Na", "2b", 0, 0, 0], ["Mg", "2c", "1/3", "2/3", 0.25], ["Cr", "2d", "2/3", "1/3", 0.25], ["F", "12i", 0.0093, 0.3672, 0.6428]]}}, "values": {"formation_energy_eV_per_atom": -3.325, "energy_above_hull_meV_per_atom": 7, "band_gap_eV": 4.28, "gap_is_direct": true, "least_direct_gap_eV": 4.28, "density_g_per_cm3": 3.18, "volume_Å3_per_atom": 12.37, "magnetic_order": "ferromagnetic", "kind_of_order_is_decided_in_this_method": false, "net_moment_μB_per_formula_unit": 3.0, "dimensions_of_bonding": 3, "is_polar": false, "nearest_neighbours_Å": {"Cr–F": 1.92, "Mg–F": 1.99, "Na–F": 2.32}, "neighbours": {"Na": "6 F at 2.32 Å [NaF₆ octahedron]", "Mg": "6 F at 1.99 Å [MgF₆ octahedron, angles 79 to 95°]", "Cr": "6 F at 1.92 Å [CrF₆ octahedron, angles 82 to 93°]", "F": "1 Cr at 1.92 Å, 1 Mg at 1.99 Å and 1 Na at 2.32 Å"}, "shortest_distances_of_other_pairs_Å": {"Mg–Cr": 2.98, "Na–Mg": 3.83, "Na–Cr": 3.83}, "lowest_mixture_of_other_formulas": [{"formula": "NaCrF4", "space_group": "P2_1/c", "share_of_atoms": 0.667, "formation_energy_eV_per_atom": -3.074, "structure_is_from": "the Materials Project"}, {"formula": "MgF2", "space_group": "P4_2/mnm", "share_of_atoms": 0.333, "formation_energy_eV_per_atom": -3.849, "structure_is_from": "the Materials Project"}], "energy_above_that_mixture_meV_per_atom": 7}, "notes_on_the_results": {"notes": ["The lowest orders that were compared lie within 1 meV per magnetic atom of each other, so in this method the crystal would order only below about 10 K, if at all, unless other pairs of spins couple more strongly.", "Through its 6 F, Na shares corners with 6 Mg and 6 Cr. Through its 6 F, Mg shares edges with 3 Cr, and corners with 6 Na. Through its 6 F, Cr shares edges with 3 Mg, and corners with 6 Na.", "The magnetic order is undecided, since the lowest states are too close to rank with confidence.", "Occupations of the d shells' natural orbitals, out of 1 for each spin, with U = 1 eV on Cr: Cr, majority 0.98 × 2, 0.97, 0.24 × 2 and minority 0.20 × 2, 0.09 × 2, 0.08.", "The band gap is direct, at a point near k = (0.5, 0, 0.27). Both edges of the gap belong to the majority spin. The conduction bands are as low at M, to within 0.01 eV. Here k is in the reciprocal axes of the conventional cell."]}, "run_times": {"relaxation_and_ground_state": ["The learned potential PET-OMat, first guess at the structure, which DFT may not use (18 atoms): 8 s on 4 vCPUs (Intel Xeon).", "r²SCAN+U single point, 6 runs (18 atoms): from 7 s (48 k-points, light settings) to 19 s (100 k-points, spin-polarised, light settings) on 4 vCPUs (Intel Xeon), summing to 72 s.", "r²SCAN+U single point, 6 runs (spin-polarised): from 7 s (18 atoms, 196 k-points) to 19 s (36 atoms, 48 k-points, light settings) on 16 vCPUs, summing to 72 s.", "r²SCAN+U relaxation (18 atoms, 48 k-points, spin-polarised, 6 steps): 8 s on 16 vCPUs (Intel Xeon).", "r²SCAN+U single point with band energies, 2 runs (18 atoms, 196 k-points, spin-polarised): 10 s (bands at 38 k-points) and 17 s (bands at 55 k-points) on 16 vCPUs (Intel Xeon).", "Together these used 34 vCPU-minutes."]}}